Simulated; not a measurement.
{"formula": "Ca3La2Sn4", "space_group": "P2_1/c", "property": "relaxed structure and formation energy", "method": {"name": "r²SCAN", "program": "dft", "known_error": "On alloys and other crystals with few anions or none in our tests, it missed measured formation enthalpies by 0.05 eV per atom and volumes by 1.5% on average. Its competing phases and elements may have used any of our builds. Put on one zero, their energies agreed within 0.13 meV per atom in nine of ten, but about one magnetic run in fifty ended in another state."}, "notes": ["A learned potential took the relaxation's first steps, and DFT finished it. No distortion of lower symmetry was looked for, except any that an order of spins or orbitals brings, so the crystal may be unstable against one.", "The values with spin–orbit coupling rest on a further run, with no atom moved. All the others leave it out.", "The hull is built from a list of measured and predicted phases of these elements, in the same method. Most of those were relaxed by a learned potential and then loosely by DFT, which in a few left the potential's cell as it was.", "A label such as Ca1 counts that element's sites, in the structure's order.", "The formation energy is relative to fcc Ca, double hcp La and grey Sn.", "Our list of phases has no other structure of this formula, so none was compared."], "caution": "Some of these results are doubtful; see the notes after them.", "structure": {"cell": {"a": 8.536, "b": 8.585, "c": 8.03, "beta": 106.68}, "sites": [["Ca", "2a", 0, 0, 0], ["Ca", "4e", 0.2542, 0.1742, 0.7499], ["La", "4e", 0.3051, 0.6866, 0.9259], ["Sn", "4e", 0.0112, 0.6233, 0.127], ["Sn", "4e", 0.4222, 0.0316, 0.1407]], "relaxed_in": "r²SCAN", "before_relaxation": {"source": "a guess, made by putting other elements into another crystal's structure, and relaxing or resizing it with learned potentials", "space_group": "P2_1/c", "cell": {"a": 8.523, "b": 8.516, "c": 8.072, "beta": 107.08}, "sites": [["Ca", "2a", 0, 0, 0], ["Ca", "4e", 0.254, 0.1754, 0.7507], ["La", "4e", 0.3062, 0.6832, 0.9252], ["Sn", "4e", 0.0104, 0.6225, 0.1271], ["Sn", "4e", 0.4227, 0.0299, 0.141]]}}, "values": {"formation_energy_eV_per_atom": -0.892, "energy_above_hull_meV_per_atom": 0, "cohesive_energy_eV_per_atom": 3.91, "band_gap_eV": 0.13, "gap_is_direct": false, "least_direct_gap_eV": 0.19, "density_g_per_cm3": 5.14, "volume_Å3_per_atom": 31.31, "magnetic_order": "none", "formation_energy_with_spin_orbit_eV_per_atom": -0.895, "band_gap_with_spin_orbit_eV": 0.12, "least_direct_gap_with_spin_orbit_eV": 0.18, "dimensions_of_bonding": 3, "is_polar": false, "nearest_neighbours_Å": {"Sn–Sn": 2.91, "Ca–Sn": 3.15, "La–Sn": 3.33}, "neighbours": {"Ca1": "6 Sn (2 at 3.20, 2 at 3.38 and 2 at 3.46 Å), 4 Ca (2 at 3.67 and 2 at 3.75 Å) and 4 La (2 at 3.91 and 2 at 3.99 Å)", "Ca2": "6 Sn at 3.15 to 3.29 Å and 2 Ca at 3.67 and 3.75 Å", "La": "7 Sn at 3.33 to 3.83 Å and 4 Ca at 3.91 to 4.15 Å", "Sn1": "1 Sn at 2.91 Å, 5 Ca at 3.20 to 3.38 Å and 3 La (1 at 3.36, 1 at 3.39 and 1 at 3.73 Å)", "Sn2": "1 Sn at 2.98 Å, 4 Ca at 3.15 to 3.46 Å and 4 La at 3.33 to 3.83 Å"}, "lowest_mixture_of_other_formulas": [{"formula": "LaSn", "space_group": "Cmcm", "share_of_atoms": 0.444, "formation_energy_eV_per_atom": -0.919, "structure_is_from": "the Materials Project"}, {"formula": "Ca2Sn", "space_group": "Pnma", "share_of_atoms": 0.333, "formation_energy_eV_per_atom": -0.766, "structure_is_from": "the Materials Project"}, {"formula": "CaSn", "space_group": "Cmcm", "share_of_atoms": 0.222, "formation_energy_eV_per_atom": -0.75, "structure_is_from": "the Materials Project"}], "energy_above_that_mixture_meV_per_atom": -61}, "notes_on_the_results": {"notes": ["With a gap as narrow as this crystal's, r²SCAN can put the wrong valley lowest, as it does in Ge.", "The relaxed crystal is itself among the listed phases, one built by analogy with a form of La₂Ho₃Sn₄.", "No moments survive from a start with parallel spins.", "The band gap is indirect, from a point near k = (0.13, 0, 0.13) to a point near k = (0.48, 0.4, −0.02). The least direct gap lies at a point near k = (0.08, 0, 0.08). Here k is in the reciprocal axes of the conventional cell.", "Spin–orbit coupling changes the gap by at most a third, and on average narrows the direct gaps by under a third of the least one, so the bands are taken not to be inverted by it.", "In r²SCAN, a gap as narrow as this crystal's is often half the real one, or less."]}, "run_times": {"relaxation_and_ground_state": ["The learned potential PET-MAD, first guess at the structure, which DFT may not use (18 atoms): 12 s on 4 vCPUs (AMD EPYC).", "r²SCAN single point, 4 runs (18 atoms): from 11 s (3×3×3 k-mesh, spin-polarised, light settings) to 19 s (96 k-points) on 16 vCPUs (AMD EPYC), summing to 56 s.", "r²SCAN single point, 2 runs (18 atoms, 3×3×3 k-mesh): 13 s (light settings) and 16 s on 4 vCPUs (AMD EPYC).", "r²SCAN relaxation (18 atoms, 36 k-points, 5 steps): 17 s on 16 vCPUs (AMD EPYC).", "r²SCAN single point with band energies, 3 runs (18 atoms, 40 k-points): from 19 s (bands at 30 k-points) to 30 s (bands at 86 k-points) on 16 vCPUs (AMD EPYC), summing to 73 s.", "r²SCAN+SOC single point with band energies, 2 runs (18 atoms, 3×3×3 k-mesh): 44 s (bands at 15 k-points) and 49 s (with a search for the band edges over many further k-points) on 16 vCPUs (AMD EPYC).", "Together these used 66 vCPU-minutes."]}}